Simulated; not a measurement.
{"formula": "Rb3Y2ScSe6", "space_group": "C2/m", "property": "refractive index and optical absorption", "method": {"name": "r²SCAN+rVV10 by independent particles, moved to HSE06's gap, without excitons, local fields, phonons or spin–orbit coupling", "program": "dft", "known_error": "In our tests on 54 crystals with direct gaps over 1.2 eV, it missed the refractive index measured below the gap by 3% on average, while Abbe numbers were about a quarter too high, and absorption near the edge was often only half the measured."}, "notes": ["The onsets share the error of HSE06's gap. In our tests on 150 semiconductors to which it gave 1 to 4 eV, HSE06 missed the measured gap by 0.3 eV on average, and was up to about 1 eV too narrow in ionic ones.", "Coordinates of k are in the reciprocal axes of the conventional cell.", "The remaining notes are on the crystal's structure and ground state.", "The gap in r²SCAN+rVV10 is typically 20 to 30% too narrow, by our tests."], "structure": {"cell": {"a": 7.16, "b": 12.403, "c": 8.234, "beta": 106.86}, "sites": [["Rb", "2a", 0, 0, 0], ["Rb", "4g", 0, 0.3303, 0], ["Y", "4h", 0, 0.1664, 0.5], ["Sc", "2d", 0, 0.5, 0.5], ["Se", "4i", 0.2436, 0, 0.6952], ["Se", "8j", 0.2254, 0.3392, 0.6939]], "relaxed_in": "r²SCAN+rVV10", "starting_structure": "a calculated one from the Alexandria database"}, "values": {"refractive_index_at_long_wavelengths": 2.29, "electronic_permittivity": 5.25, "refractive_index_at_589_nm": 2.45, "refractive_index_at_589_nm_by_polarisation": {"perpendicular to the ab plane": 2.34, "along b": 2.5, "along a": 2.5}, "birefringence_at_long_wavelengths": 0.112, "birefringence_at_589_nm": 0.161, "abbe_number": 10, "onset_of_direct_absorption_at_1_per_μm_eV": 3.39, "onset_above_band_gap_eV": 0.79, "onset_of_direct_absorption_at_10_per_μm_eV": 3.48, "direct_absorption_at_589_nm_per_μm": 0, "efficiency_of_an_ideal_solar_cell_0.5_μm_thick_by_direct_absorption_percent": 1.4}, "ground_state": {"method": "r²SCAN+rVV10", "program": "dft", "energy_above_hull_meV_per_atom": 6, "magnetic_order": "none"}, "notes_on_the_results": {"notes": ["Every transition is moved up by 0.59 eV, which makes the least direct gap 3.16 eV, as in HSE06. The band gap in HSE06 is 2.60 eV, and without phonons nothing is absorbed between the two.", "The transition across r²SCAN+rVV10's least direct gap, at a point near k = (0, 0.89, 0), is forbidden or nearly so: its Kane energy 2|p|²/m is under 0.01 eV. The first transition at that point whose mean Kane energy is 1 eV or more lies 0.45 eV higher.", "The polarisations' onsets lie close together: their spread, from where one reaches 1 per μm to where all do, is 0.04 eV.", "Up to 10 eV, the mean ε₂, smoothed by 0.1 eV, has peaks of 7.4 at 3.7 eV, 5.7 at 4.9 eV and 6.5 at 7.4 eV.", "Sunlight (AM1.5G) offers 5.0 mA/cm² above the band gap of 2.60 eV, of which a film 500 nm thick on a mirror, with no reflection at its front, absorbs 0.7 by direct transitions. With only the radiative loss of a perfect absorber with that gap, a film's efficiency would be 1.4%. With so indirect a gap a real film also absorbs with a phonon's help, as silicon does, and could be far more efficient.", "Spin–orbit coupling, which is left out, narrows the band gap by 0.15 eV, but hardly changes the least direct one."]}, "run_times": {"this_property": ["HSE06 single point with band energies (12 atoms, 30 k-points, bands at 6 k-points): 57 s on 16 vCPUs (Intel Xeon).", "r²SCAN+rVV10 single point with independent-particle optics (12 atoms, 48 k-points, 155 bands, k·p interpolation between the k-points): 3.2 min on 4 vCPUs (Intel Xeon).", "r²SCAN+rVV10 single point with independent-particle optics (12 atoms, 48 k-points, 1 k-point for the optics, 42 empty bands): 60 s on 4 vCPUs (Intel Xeon).", "Together these used 32 vCPU-minutes."]}}